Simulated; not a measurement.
{"formula": "ScZrIrAg", "space_group": "F-43m", "property": "relaxed structure and formation energy", "method": {"name": "r²SCAN", "program": "dft", "known_error": "On alloys and other crystals with few anions or none in our tests, it missed measured formation enthalpies by 0.05 eV per atom and volumes by 1.5% on average. Its competing phases and elements may have used any of our builds. Put on one zero, their energies agreed within 0.13 meV per atom in nine of ten, but about one magnetic run in fifty ended in another state."}, "notes": ["A learned potential took the relaxation's first steps, and DFT finished it. No distortion of lower symmetry was looked for, except any that an order of spins or orbitals brings, so the crystal may be unstable against one.", "The values with spin–orbit coupling rest on a further run, with no atom moved. All the others leave it out.", "The hull is built from a list of measured and predicted phases of these elements, in the same method. Most of those were relaxed by a learned potential and then loosely by DFT, which in a few left the potential's cell as it was.", "In our tests the cohesive energies of 22 transition metals missed by 0.4 eV per atom on average, and a compound carries its elements' errors in proportion.", "The states at the Fermi level are averaged over about 0.1 eV.", "The formation energy is relative to hcp Sc (ferromagnetic in r²SCAN, unlike the real metal; the moments lower that metal by about 40 meV per Sc atom), ω-Zr (lower in r²SCAN than its usual form), fcc Ir and fcc Ag.", "Our list of phases has no other structure of this formula, so none was compared."], "values": {"formation_energy_eV_per_atom": -0.581, "energy_above_hull_meV_per_atom": 96, "cohesive_energy_eV_per_atom": 5.51, "band_gap_eV": 0.0, "states_at_fermi_level_per_eV_per_atom": 0.78, "unenhanced_sommerfeld_coefficient_mJ_per_K2_per_mol_of_atoms": 1.84, "density_g_per_cm3": 9.83, "volume_Å3_per_atom": 18.43, "magnetic_order": "none", "formation_energy_with_spin_orbit_eV_per_atom": -0.581, "band_gap_with_spin_orbit_eV": 0.0, "states_at_fermi_level_with_spin_orbit_per_eV_per_atom": 0.79, "dimensions_of_bonding": 3, "is_polar": false, "nearest_neighbours_Å": {"Sc–Ag": 2.88, "Sc–Ir": 2.88, "Zr–Ir": 2.88}, "neighbours": {"Sc": "4 Ir at 2.88 Å, 4 Ag at 2.88 Å and 6 Zr at 3.33 Å", "Zr": "4 Ir at 2.88 Å, 4 Ag at 2.88 Å and 6 Sc at 3.33 Å", "Ir": "4 Zr at 2.88 Å, 4 Sc at 2.88 Å and 6 Ag at 3.33 Å", "Ag": "4 Sc at 2.88 Å, 4 Zr at 2.88 Å and 6 Ir at 3.33 Å"}, "lowest_mixture_of_other_formulas": [{"formula": "Sc2Zr2Ir3", "space_group": "R-3m", "share_of_atoms": 0.438, "formation_energy_eV_per_atom": -0.97, "structure_is_from": "Alexandria"}, {"formula": "ScAg2", "space_group": "I4/mmm", "share_of_atoms": 0.375, "formation_energy_eV_per_atom": -0.292, "structure_is_from": "the Materials Project"}, {"formula": "Zr2Ir", "space_group": "Pnma", "share_of_atoms": 0.188, "formation_energy_eV_per_atom": -0.765, "structure_is_from": "Alexandria"}], "energy_above_that_mixture_meV_per_atom": 96}, "structure": {"cell": {"a": 6.656}, "sites": [["Sc", "4a", 0, 0, 0], ["Zr", "4b", 0.5, 0.5, 0.5], ["Ir", "4c", 0.25, 0.25, 0.25], ["Ag", "4d", 0.75, 0.75, 0.75]], "relaxed_in": "r²SCAN", "before_relaxation": {"source": "a calculated one from the Alexandria database", "space_group": "F-43m", "cell": {"a": 6.691}, "sites": [["Sc", "4a", 0, 0, 0], ["Zr", "4b", 0.5, 0.5, 0.5], ["Ir", "4c", 0.25, 0.25, 0.25], ["Ag", "4d", 0.75, 0.75, 0.75]]}}, "notes_on_the_results": {"notes": ["No lower state came from starting with parallel or opposed spins."]}, "run_times": {"relaxation_and_ground_state": ["The learned potential PET-MAD, first guess at the structure, which DFT may not use (4 atoms): 13 s on 4 vCPUs (Intel Xeon).", "r²SCAN single point, 8 runs: from 5 s (4 atoms, 5×5×5 k-mesh, spin-polarised) to 33 s (8 atoms, 256 k-points, spin-polarised, light settings) on 4 vCPUs, summing to 1.8 min.", "r²SCAN relaxation, 2 runs (4 atoms): 7 s (8×8×8 k-mesh, 4 steps) and 12 s (14×14×14 k-mesh, 3 steps) on 4 vCPUs (AMD EPYC).", "r²SCAN single point with band energies (4 atoms, 9×9×9 k-mesh, bands at 108 k-points): 16 s on 4 vCPUs (Intel Xeon).", "r²SCAN single point with density of states (4 atoms, 12×12×12 k-mesh): 8 s on 4 vCPUs (AMD EPYC).", "r²SCAN+SOC single point with density of states (4 atoms, 12×12×12 k-mesh): 7 s on 16 vCPUs (AMD EPYC).", "Together these used 13 vCPU-minutes."]}}